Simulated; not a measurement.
{"formula": "Y13Mg2", "space_group": "P-1", "property": "altermagnetism and spin splitting", "method": {"name": "r²SCAN", "program": "dft", "known_error": "Its classing of a given order agreed with a second analysis for all 137 antiferromagnets in our tests, so it is as sure as the calculated order and structure."}, "notes": ["The remaining notes are on the crystal's structure and ground state.", "r²SCAN can give a metal moments that are too large, or that the real one lacks, and can choose the wrong order."], "caution": "The crystal's structure or ground state is in some doubt; see the notes after the results.", "structure": {"cell": {"a": 6.752, "b": 8.717, "c": 9.134, "alpha": 65.23, "beta": 80.47, "gamma": 82.88}, "sites": [["Y", "1a", 0, 0, 0], ["Y", "2i", 0.13, 0.4748, 0.7469], ["Y", "2i", 0.1895, 0.2304, 0.1589], ["Y", "2i", 0.2517, 0.9428, 0.5756], ["Y", "2i", 0.3084, 0.6643, 0.9731], ["Y", "2i", 0.3654, 0.414, 0.3928], ["Y", "2i", 0.4934, 0.1371, 0.7945], ["Mg", "2i", 0.059, 0.7589, 0.3844]], "relaxed_in": "r²SCAN", "starting_structure": "a calculated one from the Alexandria database"}, "values": {"is_altermagnet": false, "largest_spin_moment_within_a_sphere_μB": 0.37}, "ground_state": {"method": "r²SCAN", "program": "dft", "energy_above_hull_meV_per_atom": 56, "magnetic_order": "antiferromagnetic"}, "notes_on_the_results": {"notes": ["In the calculated order, spins are opposed in all of the Y3–Y5 pairs at 3.50 Å and in all of the Y5–Y5 pairs at 3.54 Å. An element's sites are numbered as they come in the structure. The real crystal's pattern can be another.", "It isn't an altermagnet, since a translation takes one spin's atoms to the other's, which makes the two spins' bands the same at every k-point. None of the orders that were searched is one.", "The remaining notes are on the crystal's structure and ground state.", "Against the structure on which the magnetic orders were first compared, the lowest one's relaxation strains the crystal by up to 1.4% and shifts atoms by up to 0.10 Å."]}}